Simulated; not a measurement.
{"formula": "YPdAl", "space_group": "Pnma", "property": "relaxed structure and formation energy", "method": {"name": "r²SCAN", "program": "dft", "known_error": "On alloys and other crystals with few anions or none in our tests, it missed measured formation enthalpies by 0.05 eV per atom and volumes by 1.5% on average."}, "notes": ["A learned potential took the relaxation's first steps, and DFT finished it. No distortion of lower symmetry was looked for, except any that an order of spins or orbitals brings, so the crystal may be unstable against one.", "The hull is built from a list of measured and predicted phases of these elements, in the same method. Most of those were relaxed by a learned potential and then loosely by DFT, which in a few left the potential's cell as it was.", "In our tests the cohesive energies of 22 transition metals missed by 0.4 eV per atom on average, and a compound carries its elements' errors in proportion.", "The states at the Fermi level are averaged over about 0.1 eV.", "The formation energy is relative to hcp Y (ferromagnetic in r²SCAN, unlike the real metal; the moments lower it by about 40 meV per atom), fcc Pd (ferromagnetic in r²SCAN, unlike the real metal; the moments lower it by about 10 meV per atom) and fcc Al."], "structure": {"cell": {"a": 6.933, "b": 4.45, "c": 7.707}, "sites": [["Y", "4c", 0.0312, 0.25, 0.1813], ["Pd", "4c", 0.2759, 0.25, 0.884], ["Al", "4c", 0.1457, 0.25, 0.5639]], "relaxed_in": "r²SCAN", "before_relaxation": {"source": "a calculated one from the Materials Project", "space_group": "Pnma", "cell": {"a": 6.959, "b": 4.457, "c": 7.672}, "sites": [["Y", "4c", 0.0284, 0.25, 0.1828], ["Pd", "4c", 0.2778, 0.25, 0.8864], ["Al", "4c", 0.1487, 0.25, 0.5656]]}}, "values": {"formation_energy_eV_per_atom": -0.916, "energy_above_hull_meV_per_atom": 0, "cohesive_energy_eV_per_atom": 4.85, "band_gap_eV": 0.0, "states_at_fermi_level_per_eV_per_atom": 0.44, "unenhanced_sommerfeld_coefficient_mJ_per_K2_per_mol_of_atoms": 1.03, "density_g_per_cm3": 6.21, "volume_Å3_per_atom": 19.81, "magnetic_order": "none", "dimensions_of_bonding": 3, "is_polar": false, "nearest_neighbours_Å": {"Pd–Al": 2.6, "Y–Pd": 2.85}, "neighbours": {"Y": "5 Pd (1 at 2.85, 2 at 3.03 and 2 at 3.12 Å), 6 Al at 3.05 to 3.28 Å and 4 Y (2 at 3.60 and 2 at 3.62 Å)", "Pd": "4 Al (1 at 2.60, 1 at 2.63 and 2 at 2.68 Å) and 5 Y (1 at 2.85, 2 at 3.03 and 2 at 3.12 Å)", "Al": "4 Pd (1 at 2.60, 1 at 2.63 and 2 at 2.68 Å), 6 Y at 3.05 to 3.28 Å and 2 Al at 3.16 Å"}, "lowest_mixture_of_other_formulas": [{"formula": "Y2Pd2Al", "space_group": "C2/c", "share_of_atoms": 0.556, "formation_energy_eV_per_atom": -0.893, "structure_is_from": "Alexandria"}, {"formula": "YPdAl2", "space_group": "Cmcm", "share_of_atoms": 0.444, "formation_energy_eV_per_atom": -0.837, "structure_is_by_analogy": true}], "energy_above_that_mixture_meV_per_atom": -47}, "notes_on_the_results": {"notes": ["Another structure of this formula, one from the Materials Project in space group P-62m, lies 16 meV per atom above the crystal.", "The relaxed crystal is itself among the listed phases, one from the Materials Project, and the Materials Project or the COD lists a sample in its space group.", "No lower state came from starting with parallel or opposed spins."]}, "run_times": {"relaxation_and_ground_state": ["r²SCAN single point, 8 runs (12 atoms): from 6 s (144 k-points, light settings) to 67 s (144 k-points, spin-polarised, light settings) on 4 vCPUs (AMD EPYC), summing to 4.2 min.", "r²SCAN single point, 4 runs: from 6 s (12 atoms, 400 k-points) to 59 s (24 atoms, 80 k-points, spin-polarised, light settings) on 16 vCPUs, summing to 2.2 min.", "r²SCAN relaxation (12 atoms, 168 k-points, 7 steps): 20 s on 16 vCPUs (AMD EPYC).", "r²SCAN single point with band energies (12 atoms, 200 k-points, bands at 176 k-points): 9 s on 16 vCPUs (AMD EPYC).", "Together these used 59 vCPU-minutes."]}}